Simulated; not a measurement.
{"formula": "BaRhIrGa2", "space_group": "I-4m2", "property": "plasma frequency and Fermi velocity", "method": {"name": "r²SCAN", "program": "The DFT code and BoltzTraP2 26.3.1", "known_error": "In our tests on 28 metals, its plasma frequencies missed the measured ones by 13% in the median and were mostly too high, most of all in the magnets Fe and FeSn, at 1.7 and 2.6 times the measured."}, "notes": ["BoltzTraP2 interpolated the bands from 444 irreducible k-points. The sums over the Fermi surface are at 300 K, without spin–orbit coupling. The plasma frequency is Drude's, unscreened. All electrons are taken to have one mean free path λ, which isn't calculated. Correlations that make electrons heavier are left out."], "structure": {"cell": {"a": 4.415, "c": 10.604}, "sites": [["Ba", "2a", 0, 0, 0], ["Rh", "2c", 0, 0.5, 0.25], ["Ir", "2d", 0, 0.5, 0.75], ["Ga", "4e", 0, 0, 0.3553]], "relaxed_in": "r²SCAN", "starting_structure": "a calculated one from the Open Quantum Materials Database"}, "values": {"plasma_frequency_eV": 2.37, "rms_fermi_velocity_1e5_m_per_s": 4.34, "resistivity_times_mean_free_path_1e-16_ohm_m2": 43.1, "lowest_plasma_frequency_eV": 2.16, "highest_plasma_frequency_eV": 2.47, "resistivity_times_mean_free_path_along_best_axis_1e-16_ohm_m2": 41.5, "resistivity_times_mean_free_path_along_worst_axis_1e-16_ohm_m2": 43.9}, "ground_state": {"method": "r²SCAN", "program": "dft", "energy_above_hull_meV_per_atom": 48, "magnetic_order": "none"}, "notes_on_the_results": {"notes": ["The plasma frequency is 2.47 eV in the ab plane and 2.16 along c, with a root mean square of 2.37. On their own k-mesh, these sums have 0.24 states per eV and atom at the Fermi level.", "The resistivity times λ is 43.9 × 10⁻¹⁶ Ω m² in the ab plane and 41.5 along c, with a harmonic mean of 43.1."]}, "run_times": {"this_property": ["r²SCAN single point with band energies, 4 runs (5 atoms, 512 k-points): from 23 s (bands at 89 k-points) to 41 s (bands at 320 k-points) on 4 vCPUs (AMD EPYC), summing to 2.0 min.", "r²SCAN single point with band energies (5 atoms, 512 k-points, bands at 444 k-points): 15 s on 16 vCPUs (AMD EPYC).", "BoltzTraP2, band interpolation and Boltzmann transport, 3 runs (5 atoms, 4 bands): from 4 s (180 irreducible k-points) to 5 s (444 irreducible k-points) on 4 vCPUs (AMD EPYC), summing to 14 s.", "Together these used 13 vCPU-minutes."]}}